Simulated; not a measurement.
{"formula": "Sr3Ir4Si4", "space_group": "Immm", "property": "relaxed structure and formation energy", "method": {"name": "r²SCAN", "program": "our DFT code", "known_error": "On alloys and other crystals with few anions or none in our tests, it missed measured formation enthalpies by 0.05 eV per atom and volumes by 1.5% on average. Its competing phases and elements may have used any of our builds. Put on one zero, their energies agreed within 0.13 meV per atom in nine of ten, but about one magnetic run in fifty ended in another state."}, "notes": ["A learned potential took the relaxation's first steps, and DFT finished it. No distortion of lower symmetry was looked for, except any that an order of spins or orbitals brings, so the crystal may be unstable against one.", "The values with spin–orbit coupling rest on a further run, with no atom moved. All the others leave it out. In our tests on six compounds, our DFT code and VASP differed by 0.01 eV per atom on average in the coupling's effect on the formation energy.", "The hull is built from a list of measured and predicted phases of these elements, in the same method. Most of those were relaxed by a learned potential and then loosely by DFT, which in a few left the potential's cell as it was.", "In our tests the cohesive energies of 22 transition metals missed by 0.4 eV per atom on average, and a compound carries its elements' errors in proportion.", "The states at the Fermi level are averaged over about 0.1 eV.", "A label such as Sr1 counts that element's sites, in the structure's order.", "The formation energy is relative to fcc Sr (ferromagnetic in r²SCAN, unlike the real metal; the moments lower that metal by about 8 meV per Sr atom), fcc Ir and diamond Si."], "values": {"formation_energy_eV_per_atom": -0.803, "energy_above_hull_meV_per_atom": 82, "cohesive_energy_eV_per_atom": 5.58, "band_gap_eV": 0.0, "states_at_fermi_level_per_eV_per_atom": 0.33, "unenhanced_sommerfeld_coefficient_mJ_per_K2_per_mol_of_atoms": 0.77, "density_g_per_cm3": 8.71, "volume_Å3_per_atom": 19.83, "magnetic_order": "none", "formation_energy_with_spin_orbit_eV_per_atom": -0.782, "band_gap_with_spin_orbit_eV": 0.0, "states_at_fermi_level_with_spin_orbit_per_eV_per_atom": 0.38, "dimensions_of_bonding": 3, "is_polar": false, "nearest_neighbours_Å": {"Ir–Si": 2.37, "Sr–Ir": 3.17, "Sr–Si": 3.21}, "neighbours": {"Sr1": "8 Si at 3.22 Å and 4 Ir at 3.32 Å", "Sr2": "8 Ir (4 at 3.17, 2 at 3.28 and 2 at 3.43 Å) and 6 Si (2 at 3.21 and 4 at 3.29 Å) [1 more Si at 3.83 Å]", "Ir1": "4 Si (2 at 2.37 and 2 at 2.51 Å), 4 Ir at 2.98 Å and 4 Sr (2 at 3.28 and 2 at 3.43 Å)", "Ir2": "3 Si (2 at 2.38 and 1 at 2.44 Å) and 6 Sr (4 at 3.17 and 2 at 3.32 Å)", "Si1": "2 Ir at 2.38 Å, 1 Si at 2.43 Å and 6 Sr (2 at 3.21 and 4 at 3.22 Å)", "Si2": "5 Ir (2 at 2.37, 1 at 2.44 and 2 at 2.51 Å) and 4 Sr at 3.29 Å [1 more Sr at 3.83 Å]"}, "lowest_mixture_of_other_formulas": [{"formula": "SrIrSi", "space_group": "P4/nmm", "share_of_atoms": 0.545, "formation_energy_eV_per_atom": -0.824, "structure_is_from": "OQMD"}, {"formula": "SrIr2Si2", "space_group": "I4/mmm", "share_of_atoms": 0.455, "formation_energy_eV_per_atom": -0.959, "structure_is_by_analogy": true}], "energy_above_that_mixture_meV_per_atom": 82}, "structure": {"cell": {"a": 4.02, "b": 4.41, "c": 24.606}, "sites": [["Sr", "2a", 0, 0, 0], ["Sr", "4j", 0.5, 0, 0.1441], ["Ir", "4i", 0, 0, 0.2492], ["Ir", "4j", 0.5, 0, 0.3992], ["Si", "4i", 0, 0, 0.4506], ["Si", "4j", 0.5, 0, 0.2999]], "relaxed_in": "r²SCAN", "before_relaxation": {"source": "a calculated one from the Alexandria database", "space_group": "Immm", "cell": {"a": 4.037, "b": 4.425, "c": 24.791}, "sites": [["Sr", "2a", 0, 0, 0], ["Sr", "4j", 0.5, 0, 0.144], ["Ir", "4i", 0, 0, 0.2492], ["Ir", "4j", 0.5, 0, 0.3994], ["Si", "4i", 0, 0, 0.4511], ["Si", "4j", 0.5, 0, 0.3004]]}}, "notes_on_the_results": {"notes": ["Another structure of this formula, one built by analogy with a form of Ca₃Ir₄Si₄, in space group I-43m, lies 69 meV per atom below the crystal. That structure has a formation energy of −0.872 eV per atom and 19.7 Å³ per atom, and is listed with 11 atoms in its primitive cell. On its own mesh of k-points, that structure's gap is zero in r²SCAN.", "No lower state came from starting with parallel or opposed spins."]}, "run_times": {"relaxation_and_ground_state": ["The learned potential PET-MAD, first guess at the structure, which DFT may not use (11 atoms): 9 s on 4 vCPUs (AMD EPYC).", "Our DFT code, r²SCAN single point, 8 runs (11 atoms): from 16 s (49 k-points, spin-polarised) to 44 s (144 k-points, spin-polarised, light settings) on 4 vCPUs (Intel Xeon), summing to 3.5 min.", "Our DFT code, r²SCAN single point, 4 runs (22 atoms, spin-polarised, light settings): from 9 s to 29 s (both of those: 100 k-points) on 16 vCPUs, summing to 70 s.", "Our DFT code, r²SCAN relaxation, 2 runs (11 atoms): 6 s (392 k-points, 4 steps) and 11 s (200 k-points, 6 steps) on 16 vCPUs.", "Our DFT code, r²SCAN single point with band energies (11 atoms, 200 k-points, bands at 186 k-points): 33 s on 16 vCPUs (Intel Xeon).", "Our DFT code, r²SCAN single point with density of states (11 atoms, 147 k-points, 1,176-point k-mesh for the density of states): 9 s on 16 vCPUs (AMD EPYC).", "Our DFT code, r²SCAN+SOC single point with density of states (11 atoms, 147 k-points, 1,176-point k-mesh for the density of states): 54 s on 16 vCPUs (Intel Xeon).", "Together these used 63 vCPU-minutes."]}}